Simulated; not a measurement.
{"formula": "AgMnInCl6", "space_group": "P4_2nm", "property": "magnetic ground state among collinear orders", "method": {"name": "r²SCAN+U (U = 1.7 eV on Mn)", "program": "dft", "known_error": "On oxides and halides with a U in our tests, it told rightly whether a magnet has a net moment or is an antiferromagnet in 158 of 184, missed measured ordered moments by 0.3 μB on average, and gave an order to 10 of 11 that really have none. Its competing phases and elements may have used any of our builds. Put on one zero, their energies agreed within 0.13 meV per atom in nine of ten, but about one magnetic run in fifty ended in another state."}, "notes": ["The moments are spins alone, and a site's is that within a sphere whose radius is about 0.4 of its atom's shortest bond.", "In our tests on five chlorides and bromides, the gap in r²SCAN with a U was up to 1.5 eV too narrow."], "caution": "Some of these results are doubtful; see the notes after them.", "values": {"magnetic_order": "antiferromagnetic", "kind_of_order_is_decided_in_this_method": true, "net_moment_μB_per_formula_unit": 0.0, "site_moments_μB": {"Mn": [4.51, -4.51]}, "list_of_orders": [{"order": "the ground state's order (spins opposed in half of the Mn–Mn pairs at 6.17 Å and half at 7.24 Å)", "energy_meV_per_magnetic_atom": -2.0}, {"order": "spins opposed in all of the Mn–Mn pairs at 6.17 Å and half at 7.24 Å", "energy_meV_per_magnetic_atom": -1.8}, {"order": "spins opposed in none of the Mn–Mn pairs at 6.17 Å and all at 7.24 Å", "energy_meV_per_magnetic_atom": -0.9}, {"order": "spins opposed in none of the Mn–Mn pairs at 6.17 Å and half at 7.24 Å", "energy_meV_per_magnetic_atom": -0.5}, {"order": "parallel spins", "energy_meV_per_magnetic_atom": 0}]}, "structure": {"cell": {"a": 6.173, "c": 11.542}, "sites": [["Ag", "2a", 0, 0, 0], ["Mn", "2a", 0, 0, 0.3304], ["In", "2a", 0, 0, 0.6667], ["Cl", "4c", 0.1875, 0.1875, 0.4993], ["Cl", "4c", 0.206, 0.206, 0.174], ["Cl", "4c", 0.2034, 0.2034, 0.823]], "relaxed_in": "r²SCAN+U (U = 1.7 eV on Mn)", "starting_structure": "a calculated one from the Alexandria database"}, "ground_state": {"method": "r²SCAN+U", "program": "dft", "energy_above_hull_meV_per_atom": 30}, "notes_on_the_results": {"notes": ["By their coarse meshes of k-points, the list's energies can be several meV off.", "Spins are opposed in half of the Mn–Mn pairs at 6.17 Å and in half at 7.24 Å. The spins form (100) layers 3.1 Å apart, two up and two down. With its spins parallel, the net moment is 5.00 μB per formula unit, which counts the spin outside the spheres too.", "This is the lowest state found from seven collinear starts. The list's distances and energies, per Mn, are from rougher runs with fewer k-points, on the structure relaxed from parallel spins. With the full k-points, and relaxed only where that promised a gain, this state lies 2.0 meV per Mn below parallel spins. Relaxing this order promised next to no gain, so its structure is the one to which the parallel start relaxed."]}}